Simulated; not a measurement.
{"formula": "NaMgF3", "space_group": "Cmcm", "property": "Seebeck coefficient against doping and temperature", "of": {"carriers": "electrons"}, "method": {"name": "Boltzmann equation at a constant relaxation time, on r²SCAN's bands with spin–orbit coupling", "program": "The DFT code and BoltzTraP2 26.3.1", "known_error": "In our only tests with gaps over 1 eV in r²SCAN, on three oxides and TiCoSb, whose gaps reach 2.2 eV, it fell short of all 14 measured coefficients, typically by a third."}, "notes": ["BoltzTraP2 interpolated the bands from 194 k-points that symmetry leaves distinct, and misses further points near the edges by about 1 meV.", "Each mass is that of one parabolic band with as many electrons and the same conductivity or Seebeck coefficient.", "The values without an axis are for grains of all orientations side by side.", "While one sign of carrier conducts, the coefficient depends on how the relaxation time changes with energy, and not on its length. The second set of values has scattering in proportion to the density of states, which in doped crystals missed measurements by more, nearly always falling short, and sometimes had the wrong sign.", "The highest power factor is sought among the dopings of 10¹⁷ to 10²¹ per cm³ that give the coefficient the carriers' own sign, and leave the Fermi level within 0.5 eV of the gap.", "Doping only moves the Fermi level in the static crystal's bands, which is crude at 10²¹ per cm³. Phonon drag and polarons are left out, and whether the crystal can be so doped or so heated isn't calculated.", "The remaining notes are on the crystal's structure and ground state.", "A real form can lie above another if it is made at high pressure or temperature. DFT can also misrank two forms, as r²SCAN puts rutile above anatase, and hcp Co above bcc.", "The gap of a halide in r²SCAN is typically 25 to 35% too narrow, by our tests."], "caution": "Some of these results are doubtful; see the notes after them.", "structure": {"cell": {"a": 2.987, "b": 9.963, "c": 7.326}, "sites": [["Na", "4c", 0, 0.2561, 0.25], ["Mg", "4a", 0, 0, 0], ["F", "4c", 0, 0.9282, 0.25], ["F", "8f", 0, 0.3728, 0.5578]], "relaxed_in": "r²SCAN", "starting_structure": "a calculated one from the Materials Project"}, "values": {"net_doping_per_cm3": [1e+18, 1e+19, 1e+20, 1e+21], "seebeck_coefficient_microvolt_per_K": {"300 K": [-415, -224, -74, null], "600 K": [-505, -309, -132, null], "900 K": [-558, -361, -175, null]}, "seebeck_coefficient_with_scattering_by_density_of_states_microvolt_per_K": {"300 K": [-367, -181, -50, null], "600 K": [-458, -264, -97, null], "900 K": [-511, -314, -135, null]}, "seebeck_coefficient_by_axis_microvolt_per_K": {"a": {"300 K": [-416, -224, -74, null], "600 K": [-505, -309, -132, null], "900 K": [-558, -361, -175, null]}, "b": {"300 K": [-415, -224, -74, null], "600 K": [-505, -309, -132, null], "900 K": [-558, -361, -175, null]}, "c": {"300 K": [-415, -224, -74, null], "600 K": [-505, -309, -132, null], "900 K": [-558, -361, -175, null]}}, "conductivity_over_relaxation_time_1e18_per_ohm_m_s": {"300 K": [0.051, 0.51, 5.0, null], "600 K": [0.051, 0.5, 5.0, null], "900 K": [0.05, 0.5, 4.9, null]}, "conductivity_over_relaxation_time_by_axis_1e18_per_ohm_m_s": {"a": {"300 K": [0.053, 0.53, 5.2, null], "600 K": [0.052, 0.52, 5.1, null], "900 K": [0.051, 0.51, 5.0, null]}, "b": {"300 K": [0.051, 0.51, 5.0, null], "600 K": [0.05, 0.5, 5.0, null], "900 K": [0.05, 0.5, 4.9, null]}, "c": {"300 K": [0.05, 0.5, 4.9, null], "600 K": [0.049, 0.49, 4.9, null], "900 K": [0.049, 0.49, 4.8, null]}}, "fermi_level_above_the_conduction_band_bottom_eV": {"300 K": [-0.06, 0.01, 0.14, null], "600 K": [-0.17, -0.05, 0.12, null], "900 K": [-0.31, -0.12, 0.1, null]}, "conductivity_mass_in_electron_masses": {"300 K": [0.55, 0.55, 0.56, null], "600 K": [0.56, 0.56, 0.57, null], "900 K": [0.57, 0.57, 0.57, null]}, "seebeck_mass_in_electron_masses": {"300 K": [0.54, 0.55, 0.55, null], "600 K": [0.55, 0.55, 0.55, null], "900 K": [0.55, 0.55, 0.55, null]}, "highest_power_factor_over_relaxation_time_1e10_W_per_m_K2_s": {"300 K": 3.1, "600 K": 8.7, "900 K": 16}, "doping_at_that_power_factor_per_cm3": {"300 K": 4e+19, "600 K": 1e+20, "900 K": 2e+20}, "seebeck_coefficient_at_that_power_factor_microvolt_per_K": {"300 K": -129, "600 K": -132, "900 K": -130}, "gap_of_these_bands_eV": 7.91}, "ground_state": {"method": "r²SCAN", "program": "dft", "energy_above_hull_meV_per_atom": 28, "magnetic_order": "none"}, "notes_on_the_results": {"notes": ["The bands have a gap of 7.91 eV, against a gap of 7.92 eV without spin–orbit coupling.", "Within 0.3 eV of their bottom, the conduction bands have minima at Γ (one valley).", "A null Seebeck coefficient at one doping is where the Fermi level would lie over 0.5 eV beyond the gap, which wasn't calculated.", "The remaining notes are on the crystal's structure and ground state.", "The crystal lies 28 meV per atom above another structure of this formula, a measured one (COD 9010943) in space group Pnma."]}, "run_times": {"this_property": ["r²SCAN+SOC single point with band energies, 3 runs (10 atoms, 96 k-points): from 9 s (bands at 21 k-points) to 21 s (bands at 109 k-points) on 16 vCPUs (Intel Xeon), summing to 40 s.", "BoltzTraP2, band interpolation and Boltzmann transport (10 atoms, 14 bands, 194 irreducible k-points): 7 s on 4 vCPUs (AMD EPYC).", "BoltzTraP2, band interpolation and search for valleys (10 atoms, 14 bands, 194 irreducible k-points): 3 s on 4 vCPUs (AMD EPYC).", "Together these used 11 vCPU-minutes."]}}